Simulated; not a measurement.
{"series": "Light atoms in amorphous WN", "what_changes": "the guest", "about": "These values are gathered from the members' own records, and the series may have further members that aren't given here. A pair of members is compared in the methods that have both. The methods disagree on it if two put it in opposite orders, each by more than any stated margin, and it's otherwise too close to tell if one is within that margin. Signs are counted likewise. A percentage is null where the mean size is within the margin. Agreement between methods doesn't show that they're right.", "quantities": [{"quantity": "the solution energy at a cell's lowest site, from the element's gas (or diamond, or α-boron), in eV"}, {"quantity": "the activation energy of permeation: the highest saddle on the lowest endless chain, from the element's gas (or diamond, or α-boron), in eV"}, {"quantity": "the activation energy of diffusion: the highest saddle on the lowest endless chain, over the lowest site, in eV", "methods_and_checks": ["Plane-wave PAW DFT in VASP 6.6.1, as means over periodic cells of 100 to 120 atoms that learned potentials quenched. The learned potential PET-MAD-S 1.6 mapped the guest's sites and hops. r²SCAN chose among them, and relaxed the lowest site and the highest saddle. PBEsol and RPBE are single points on those structures, scaled to their own volumes of the host, and may themselves prefer others. No value includes vibrations, and the search can miss a lower site or chain. Between the cells of one glass, the activation energy of diffusion has a standard deviation of about 15%. The solution energy's is 0.06 eV for H in alloys and 0.2 eV in nitrides and carbides (of a typical 0.4 eV), 0.2 to 0.3 eV for N, O and F (about 10%), 0.3 to 0.4 eV for B, C and Cl (35 to 50%), and 0.2, 0.45 and 0.7 eV for He, S and Ar (about 20%). Br's is 0.7 eV, as large as its typical value. A smaller difference between two hosts may be chance. This sort of case hasn't been checked against measurements. For H in metallic glasses, the same calculation mostly gave barriers that were too high, by 30 to 80%, and too low a D."], "agreement": {"margin": 0.05, "all methods": {"on_each_pair's_order": {"agree": 40, "disagree": 3, "too_close_to_tell": 2}}}}]}